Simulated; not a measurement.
{"formula": "Rb2PbSn2S4", "space_group": "C2/m", "property": "effective masses", "method": {"name": "r²SCAN+rVV10 without spin–orbit coupling or phonons, as the bare bands' conductivity masses, averaged over each edge's carriers at 300 K", "program": "The DFT code and BoltzTraP2 26.3.1", "known_error": "In our tests against HSE06 with spin–orbit coupling, r²SCAN's mean masses were 8% off for the electrons of 12 semiconductors and 13% off for the holes of nine, which were mostly too light."}, "notes": ["A carrier's mass is the harmonic mean over directions.", "The distance to the next band is the least at one k-point, among the states within 0.1 eV of the edge.", "Spin–orbit coupling on its heavy atoms can change the masses markedly.", "Coordinates of k are in the reciprocal axes of the conventional cell."], "caution": "The crystal's structure or ground state is in some doubt; see the notes after the results.", "structure": {"cell": {"a": 17.424, "b": 4.057, "c": 8.5, "beta": 118.74}, "sites": [["Rb", "4i", 0.1126, 0, 0.5299], ["Pb", "2a", 0, 0, 0], ["Sn", "4i", 0.3027, 0, 0.943], ["S", "4i", 0.1891, 0, 0.2497], ["S", "4i", 0.4543, 0, 0.205]], "relaxed_in": "r²SCAN+rVV10", "starting_structure": "a calculated one from the Alexandria database"}, "values": {"electron_mass_mₑ": 0.51, "electron_masses_by_direction_mₑ": {"along b": 0.32, "at 4° from the normal to the bc plane": 0.45, "at 4° from c": 1.6}, "electron_density_of_states_mass_mₑ": 1.1, "effective_density_of_conduction_states_at_300_K_per_cm3": 3.1e+19, "conduction_bottom_at": "near k = (0.5, 0, −0.07)", "distance_to_the_next_conduction_band_eV": 0.39, "hole_mass_mₑ": 0.59, "hole_masses_by_direction_mₑ": {"along b": 0.22, "along a": 1.9, "normal to the ab plane": 10}, "hole_density_of_states_mass_mₑ": 2.9, "effective_density_of_valence_states_at_300_K_per_cm3": 1.2e+20, "valence_top_at": "near k = (0.08, 0.12, 0.39)", "distance_to_the_next_valence_band_eV": 0.95}, "ground_state": {"method": "r²SCAN+rVV10", "program": "dft", "energy_above_hull_meV_per_atom": 44, "magnetic_order": "none"}, "notes_on_the_results": {"notes": ["The remaining notes are on the crystal's structure and ground state.", "Spin–orbit coupling narrows the gap in r²SCAN+rVV10 little, if at all. In our tests on such compounds of Pb, Bi or Po, that gap was typically 20 to 30% narrower than HSE06's, which may itself be too wide."]}, "run_times": {"this_property": ["r²SCAN+rVV10 single point with band energies, 6 runs (9 atoms, 40 k-points): from 5 s (bands at 55 k-points) to 15 s (bands at 320 k-points) on 16 vCPUs (Intel Xeon), summing to 60 s.", "r²SCAN+rVV10 single point with band energies (9 atoms, 40 k-points, bands at 2 k-points): 10 s on 4 vCPUs (Intel Xeon).", "BoltzTraP2, band interpolation and Boltzmann transport (9 atoms, 3 bands, 586 irreducible k-points): 24 s on 4 vCPUs (Intel Xeon).", "Together these used 18 vCPU-minutes."]}}